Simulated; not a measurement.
{"formula": "TiTa3Cr8", "space_group": "P3m1", "property": "plasma frequency and Fermi velocity", "method": {"name": "r²SCAN", "program": "The DFT code and BoltzTraP2 26.3.1", "known_error": "In our tests on 28 metals, its plasma frequencies missed the measured ones by 13% in the median and were mostly too high, most of all in the magnets Fe and FeSn, at 1.7 and 2.6 times the measured."}, "notes": ["BoltzTraP2 interpolated the bands from 1117 irreducible k-points. The sums over the Fermi surface are at 300 K, without spin–orbit coupling. The plasma frequency is Drude's, unscreened. All electrons are taken to have one mean free path λ, which isn't calculated. Correlations that make electrons heavier are left out.", "The remaining notes are on the crystal's structure and ground state.", "r²SCAN puts the magnetic metals Cr, Fe and Co too low in energy beside many of their compounds, so one that has been made can seem unstable, most of all where that element is among its competing phases."], "caution": "The crystal's structure or ground state is in some doubt; see the notes after the results.", "values": {"plasma_frequency_eV": 2.99, "rms_fermi_velocity_1e5_m_per_s": 2.66, "resistivity_times_mean_free_path_1e-16_ohm_m2": 15.9, "lowest_plasma_frequency_eV": 2.95, "highest_plasma_frequency_eV": 3.01, "resistivity_times_mean_free_path_along_best_axis_1e-16_ohm_m2": 13.7, "resistivity_times_mean_free_path_along_worst_axis_1e-16_ohm_m2": 17.3}, "structure": {"cell": {"a": 4.855, "c": 7.976}, "sites": [["Ti", "1a", 0, 0, 0], ["Ta", "1a", 0, 0, 0.3776], ["Ta", "1b", "1/3", "2/3", 0.4995], ["Ta", "1b", "1/3", "2/3", 0.8803], ["Cr", "1c", "2/3", "1/3", 0.4392], ["Cr", "1c", "2/3", "1/3", 0.939], ["Cr", "3d", 0.4972, 0.5028, 0.1884], ["Cr", "3d", 0.8366, 0.1634, 0.6901]], "relaxed_in": "r²SCAN", "starting_structure": "a calculated one from the Alexandria database"}, "ground_state": {"method": "r²SCAN", "program": "dft", "energy_above_hull_meV_per_atom": 71, "magnetic_order": "none"}, "notes_on_the_results": {"notes": ["The plasma frequency is 3.01 eV in the ab plane and 2.95 along c, with a root mean square of 2.99. On their own k-mesh, these sums have 0.66 states per eV and atom at the Fermi level.", "The resistivity times λ is 17.3 × 10⁻¹⁶ Ω m² in the ab plane and 13.7 along c, with a harmonic mean of 15.9.", "The remaining notes are on the crystal's structure and ground state.", "Another structure of this formula, one built by analogy with a form of TiTa₃Fe₈, in space group R3m, lies 16 meV per atom below the crystal."]}, "run_times": {"this_property": ["r²SCAN single point with band energies (12 atoms, 320 k-points, bands at 69 k-points): 42 s on 4 vCPUs (Intel Xeon).", "r²SCAN single point with band energies, 7 runs (12 atoms, 320 k-points): from 21 s to 51 s (both of those: bands at 320 k-points) on 16 vCPUs, summing to 3.9 min.", "BoltzTraP2, band interpolation and Boltzmann transport, 4 runs (12 atoms, 10 bands): from 4 s (69 irreducible k-points) to 12 s (1,117 irreducible k-points) on 4 vCPUs (AMD EPYC), summing to 26 s.", "Together these used 67 vCPU-minutes."]}}